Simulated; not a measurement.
{"formula": "CuGaCl4", "space_group": "P-42c", "property": "elastic stiffness", "method": {"name": "r²SCAN, from the stresses under strains of about 1% with the atoms relaxed, at 0 K", "program": "dft", "known_error": "In our tests of r²SCAN on semiconductors and insulators without moments, the bulk modulus was typically 6% from the measured one (167 crystals), and the shear modulus 4%, mostly too high (57)."}, "notes": ["The constants are the independent ones, in Voigt's notation, with x along a and y in the plane of a and b.", "The first three moduli are a polycrystal's, as Hill's means of Reuss's and Voigt's bounds, and they give the sound speeds and the Debye temperature. The hydrostatic bulk modulus is a single crystal's, in the limit of zero pressure. The minimum conductivity is Cahill's estimate of what vibrations alone would carry in the same solid fully disordered, at high temperature, and isn't the crystal's.", "An elastically stable crystal can still have unstable vibrations.", "The remaining notes are on the crystal's structure and ground state.", "r²SCAN puts Cu's and Ag's filled d levels too high, so such a compound's gap is typically 1 to 2 eV too narrow, and can close."], "values": {"bulk_modulus_GPa": 14.2, "shear_modulus_GPa": 7.4, "young_modulus_GPa": 19.0, "poisson_ratio": 0.28, "elastically_stable": true, "elastic_constants_GPa": {"C11": 19.4, "C12": 6.7, "C13": 14.6, "C33": 29.2, "C44": 12.4, "C66": 6.0}, "density_g_per_cm3": 3.05, "hydrostatic_bulk_modulus_GPa": 12.8, "bulk_modulus_bounds_GPa": [12.8, 15.5], "shear_modulus_bounds_GPa": [6.6, 8.3], "universal_anisotropy_index": 1.5, "bulk_over_shear_modulus": 1.91, "young_moduli_along_x_y_z_GPa": [12.1, 12.1, 12.9], "linear_compressibilities_along_x_y_z_per_TPa": [43.5, 43.5, -9.23], "longitudinal_sound_speed_km_per_s": 2.81, "transverse_sound_speed_km_per_s": 1.56, "mean_sound_speed_km_per_s": 1.74, "debye_temperature_K": 177, "minimum_lattice_thermal_conductivity_W_per_m_K": 0.39}, "structure": {"cell": {"a": 5.43, "c": 10.141}, "sites": [["Cu", "2e", 0, 0, 0], ["Ga", "2b", 0.5, 0, 0.25], ["Cl", "8n", 0.2358, 0.2665, 0.6261]], "relaxed_in": "r²SCAN", "starting_structure": "a measured one from the Crystallography Open Database"}, "ground_state": {"method": "r²SCAN", "program": "dft", "energy_above_hull_meV_per_atom": 0, "magnetic_order": "none"}, "run_times": {"this_property": ["r²SCAN relaxation in a fixed cell for the elastic constants, 4 runs (12 atoms, 64 k-points, 5 steps): 15 to 21 s each on 16 vCPUs (AMD EPYC), summing to 71 s.", "r²SCAN relaxation in a fixed cell for the elastic constants (12 atoms, 64 k-points, 1 step): 39 s on 4 vCPUs (AMD EPYC).", "Together these used 22 vCPU-minutes."]}}